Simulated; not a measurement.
{"formula": "Gd2Fe17C3", "space_group": "R-3m", "property": "electric field gradients and quadrupole couplings", "method": {"name": "r²SCAN", "program": "dft", "known_error": "In our tests on 74 crystals, none a known magnet or with a U, 83 quadrupole couplings lay typically 10% from the measured ones, but small ones can be far off, and in four salts with nearly degenerate d orbitals Fe's Mössbauer splittings were mostly 1.6 to 3 times too large."}, "notes": ["The gradients are for atoms at rest. Vzz is the tensor's principal value of largest size. A coupling is the size of eQVzz/h, for the isotope's tabulated quadrupole moment Q (Stone, IAEA, INDC(NDS)-0833, 2021). A site's number counts its element's sites in the structure's order.", "Spin–orbit coupling is left out, which can move the gradients at and beside Gd. In our tests it moved some heavy elements' by next to nothing, and Bi's in Bi₂Se₃ by over half.", "The gradient at Gd is less sure than the known error says: in our tests on three metals, Gd's was 0.4 to 1.6 times the measured one.", "The gradients are those of the magnetic state, whose order, uneven filling of the orbitals or slight distortion can give a site a gradient or an asymmetry that the structure's symmetry forbids. Where it makes a site's atoms differ, the largest is given. An NQR line leaves out the hyperfine field of that order, which would split it.", "The remaining notes are on the crystal's structure and ground state.", "r²SCAN puts the magnetic metals Cr, Fe and Co too low in energy beside many of their compounds, so one that has been made can seem unstable, most of all where that element is among its competing phases.", "r²SCAN can give a metal moments that are too large, or that the real one lacks, and can choose the wrong order."], "caution": "Some of these results are doubtful; see the notes after them.", "values": {"sites": {"Gd": {"Vzz_1e21_V_per_m2": 15.2, "asymmetry": 0.0, "Vzz_axis": "along c", "isotope": "155Gd", "quadrupole_coupling_size_MHz": 468, "highest_NQR_line_MHz": 234}, "Fe1": {"Vzz_1e21_V_per_m2": 0.7, "asymmetry": 0.0}, "Fe2": {"Vzz_1e21_V_per_m2": 5.85, "asymmetry": 0.23}, "Fe3": {"Vzz_1e21_V_per_m2": 2.22, "asymmetry": 0.88}, "Fe4": {"Vzz_1e21_V_per_m2": 6.15, "asymmetry": 0.15}, "C": {"Vzz_1e21_V_per_m2": 1.09, "asymmetry": 0.19}}}, "structure": {"cell": {"a": 8.737, "c": 12.545}, "sites": [["Gd", "6c", 0, 0, 0.3415], ["Fe", "6c", 0, 0, 0.0958], ["Fe", "9d", 0.5, 0, 0.5], ["Fe", "18f", 0.2835, 0, 0], ["Fe", "18h", 0.1623, 0.8377, 0.1795], ["C", "9e", 0.5, 0, 0]], "relaxed_in": "r²SCAN", "starting_structure": "a calculated one from the Materials Project"}, "ground_state": {"method": "r²SCAN", "program": "dft", "energy_above_hull_meV_per_atom": 37, "magnetic_order": "ferrimagnetic"}, "notes_on_the_results": {"notes": ["At Fe1, Fe2, Fe3, Fe4 and C, a coarser mesh of k-points may change the gradient by up to a quarter, or by 0.04 × 10²¹ V/m² where it is small.", "Where the asymmetry is near 1, Vzz's sign and axis say little."]}, "run_times": {"this_property": ["r²SCAN single point with electric field gradients, 2 runs (22 atoms, spin-polarised): 1.7 min (400 k-points) and 2.5 min (864 k-points) on 16 vCPUs (AMD EPYC)."]}}